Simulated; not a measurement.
{"formula": "WPt6Cu5", "space_group": "Cmmm", "property": "vacancy", "of": {"defect": "Pt vacancy", "site": ["Pt", "8n", 0, 0.1665, 0.2504], "ends_as": "Cu on Pt's site beside a vacancy of Cu", "charge": 0}, "method": {"name": "r²SCAN supercell, relaxed in a fixed cell", "program": "dft", "known_error": "In 25 pure metals the vacancy's energy was 0.3 eV from the measured one on average and up to 1.1 eV off; no alloy or metallic compound was checked, and of magnetic compounds only two oxides, whose O vacancies were 0.3 and 0.9 eV too high."}, "notes": ["It is in a supercell of 72 atoms that repeats every 11.0 Å.", "In the compound the chemical potential of Pt is at most its element's, and wherever it is lower, the vacancy costs less by as much.", "An element's sites are numbered in the order in which the structure lists them.", "The values leave out spin–orbit coupling."], "structure": {"cell": {"a": 3.91, "b": 11.73, "c": 7.23}, "sites": [["W", "2a", 0, 0, 0], ["Pt", "4l", 0, 0.5, 0.2454], ["Pt", "8n", 0, 0.1665, 0.2504], ["Cu", "2d", 0, 0, 0.5], ["Cu", "4i", 0, 0.3327, 0], ["Cu", "4j", 0, 0.3353, 0.5]], "relaxed_in": "r²SCAN", "starting_structure": "a calculated one from the Alexandria database"}, "values": {"formation_energy_with_its_atom_put_in_its_element_eV": 1.52, "the_same_with_no_atom_moved_eV": 2.13, "element_as": "fcc Pt (space group Fm-3m)", "change_of_net_moment_muB": 0.0}, "ground_state": {"method": "r²SCAN", "program": "dft", "energy_above_hull_meV_per_atom": 10, "magnetic_order": "none"}, "notes_on_the_results": {"notes": ["Of the sites that DFT relaxed, the cheapest is Pt2.", "Relaxing moves the nearest atoms: 7 Cu by 0.02 to 2.60 Å inwards; 1 W by 0.02 Å outwards; 4 Pt by 0.06 Å inwards on average. One Cu atom moves into the empty site and leaves its own, so the defect is an antisite beside a vacancy of Cu. The distances that shorten by 0.4 Å or more, to under 3.6 Å, are 1 Cu–W from 3.62 to 2.75 Å, 1 Cu–Cu from 3.93 to 2.59 Å, 1 Cu–Cu from 5.32 to 2.64 Å, 2 Cu–Cu from 4.55 to 2.65 Å and 2 Cu–Pt from 4.73 to 2.71 Å.", "A learned potential (PET-OMat) gave DFT its first guesses. It also pushed the atoms around this vacancy to look for other minima, and the lowest that it reached in that way led DFT to the form that counts. Such a search can miss a still lower one. Also relaxed: Pt1, 0.37 eV higher (its largest move is Cu's 0.09 Å); Pt2 from its first guess, 0.42 eV higher (its largest move is Pt's 0.09 Å). That comparison is only on the relaxation's coarser k-points."]}, "run_times": {"this_property": ["The learned potential PET-OMat, relaxations of a supercell with a vacancy (71 atoms, 2 defect positions): 33 s on 16 vCPUs (AMD EPYC).", "r²SCAN relaxation in a fixed cell, 4 runs (16 k-points, 4 steps): from 1.9 min to 2.5 min (both of those: 71 atoms) on 16 vCPUs (Intel Xeon), summing to 8.5 min.", "r²SCAN single point, 10 runs: from 31 s (12 atoms, 864 k-points) to 10 min (71 atoms, 144 k-points) on 16 vCPUs, summing to 31 min.", "r²SCAN single point (12 atoms, 96 k-points): 12 s on 4 vCPUs (Intel Xeon).", "Together these used 11 vCPU-hours.", "Its runs, timed or not, include those on the perfect crystal, but not any shared ones behind its element's energy."]}}